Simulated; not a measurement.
{"formula": "LiSrBO3", "space_group": "P2_1/c", "property": "elastic stiffness", "method": {"name": "r²SCAN, from the stresses under strains of about 1% with the atoms relaxed, at 0 K", "program": "dft", "known_error": "In our tests of r²SCAN on semiconductors and insulators without moments, the bulk modulus was typically 6% from the measured one (167 crystals), and the shear modulus 4%, mostly too high (57)."}, "notes": ["The constants are the independent ones, in Voigt's notation, with x along a and y in the plane of a and b.", "The first three moduli are a polycrystal's, as Hill's means of Reuss's and Voigt's bounds, and they give the sound speeds and the Debye temperature. The hydrostatic bulk modulus is a single crystal's, in the limit of zero pressure. The minimum conductivity is Cahill's estimate of what vibrations alone would carry in the same solid fully disordered, at high temperature, and isn't the crystal's.", "An elastically stable crystal can still have unstable vibrations.", "The remaining notes are on the crystal's structure and ground state.", "The gap in r²SCAN is typically 20 to 30% too narrow, by our tests."], "caution": "Some of these results are doubtful; see the notes after them.", "values": {"bulk_modulus_GPa": 70.2, "shear_modulus_GPa": 33.7, "young_modulus_GPa": 87.2, "poisson_ratio": 0.29, "elastically_stable": true, "elastic_constants_GPa": {"C11": 76.8, "C12": 71.1, "C13": 41.9, "C22": 157, "C23": 56.0, "C33": 178, "C44": 52.2, "C55": 32.3, "C66": 38.4, "C15": 14.9, "C25": -5.5, "C35": 31.6, "C46": 14.2}, "density_g_per_cm3": 3.63, "hydrostatic_bulk_modulus_GPa": 56.9, "bulk_modulus_bounds_GPa": [56.9, 83.4], "shear_modulus_bounds_GPa": [26.6, 40.8], "universal_anisotropy_index": 3.1, "bulk_over_shear_modulus": 2.08, "young_moduli_along_x_y_z_GPa": [35.3, 71.2, 123], "linear_compressibilities_along_x_y_z_per_TPa": [15.2, -2.79, 5.13], "longitudinal_sound_speed_km_per_s": 5.63, "transverse_sound_speed_km_per_s": 3.05, "mean_sound_speed_km_per_s": 3.4, "debye_temperature_K": 446, "minimum_lattice_thermal_conductivity_W_per_m_K": 1.3}, "structure": {"cell": {"a": 6.478, "b": 6.699, "c": 7.682, "beta": 122.64}, "sites": [["Li", "4e", 0.0915, 0.0918, 0.1937], ["Sr", "4e", 0.3347, 0.6238, 0.135], ["B", "4e", 0.2359, 0.135, 0.9256], ["O", "4e", 0.0582, 0.1123, 0.7168], ["O", "4e", 0.2574, 0.5098, 0.5621], ["O", "4e", 0.3851, 0.1997, 0.4924]], "relaxed_in": "r²SCAN", "starting_structure": "a measured one from the Crystallography Open Database"}, "ground_state": {"method": "r²SCAN", "program": "dft", "energy_above_hull_meV_per_atom": 0, "magnetic_order": "none"}, "notes_on_the_results": {"notes": ["The crystal is so anisotropic that its polycrystal's moduli are only a rough guide."]}, "run_times": {"this_property": ["r²SCAN relaxation in a fixed cell for the elastic constants, 9 runs (24 atoms, 72 k-points): from 13 s to 28 s (both of those: 5 steps) on 16 vCPUs (AMD EPYC), summing to 3.0 min."]}}